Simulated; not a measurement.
{"formula": "Cu2ZnGeSe4", "space_group": "I-4", "property": "surface energy and band edges", "of": {"face": "(1 0 1)", "terminations": ["half a plane of Cu, with Se at 0.61 Å and Zn at 1.25 Å beneath it as cut", "half a plane of Cu, with Se at 0.65 Å beneath it as cut"]}, "method": {"name": "r²SCAN on a slab", "program": "dft"}, "notes": ["The cut leaves half of one plane on each side, and a face that ends in a whole plane can have very different values.", "The cut breaks 8.6 Cu–Se (2.39 to 2.42 Å) and 2.9 Zn–Se (2.45 Å) bonds per nm², for the two new faces together.", "The slab's two sides differ, so its energy and stress are their means, and any pair of numbers is in the order of the terminations.", "The slab is bare and stoichiometric. A learned potential (PET-OMat) chose its cut.", "The remaining notes are on the crystal's structure and ground state.", "r²SCAN puts Cu's and Ag's filled d levels too high, so such a compound's gap is typically 0.6 to 1.1 eV too narrow, and can close."], "caution": "Some of these results are doubtful; see the notes after them.", "structure": {"cell": {"a": 5.599, "c": 11.109}, "sites": [["Cu", "2a", 0, 0, 0], ["Cu", "2c", 0, 0.5, 0.25], ["Zn", "2b", 0, 0, 0.5], ["Ge", "2d", 0, 0.5, 0.75], ["Se", "8g", 0.2462, 0.2452, 0.1256]], "relaxed_in": "r²SCAN", "starting_structure": "a calculated one from the Open Quantum Materials Database", "slab": {"atoms": 64, "thickness_A": 20.0, "surface_cell": {"a": 6.82, "b": 10.45, "gamma": 102.3}}}, "values": {"mean_surface_energy_J_per_m2": null, "ionisation_energy_eV": null, "electron_affinity_eV": null}, "ground_state": {"method": "r²SCAN", "program": "dft", "energy_above_hull_meV_per_atom": 3, "magnetic_order": "none"}, "notes_on_the_results": {"notes": ["As cut, the slab seems to have an electric field inside, from a polar cut or from charge that passes between its sides, and it wasn't relaxed. Another termination of this face needn't have one. Such a field tilts a slab's levels, and makes its energy depend on its thickness. So its figures are unreliable, and none is given as a value."], "on_the_method": {"known_error": "None applies, since it gives no value."}}, "run_times": {"this_property": ["The learned potential PET-OMat, first guess at the structure, which DFT may not use (8 atoms): 9 s on 4 vCPUs (AMD EPYC).", "The learned potential PET-OMat, screening and relaxations of candidate slabs, 5 runs (at most 128 atoms): from 41 s (1 face) to 2.6 min (14 faces) on 16 vCPUs, summing to 6.5 min.", "r²SCAN single point, 27 runs: from 13 s (8 atoms, 255 k-points) to 6.5 min (64 atoms, 40 k-points, cell with vacuum) on 16 vCPUs, summing to 56 min.", "r²SCAN single point, 5 runs: from 30 s (8 atoms, 225 k-points) to 48 s (8 atoms, 220 k-points) on 4 vCPUs (AMD EPYC), summing to 3.4 min.", "r²SCAN relaxation in a fixed cell, 6 runs (cell with vacuum): from 53 s (24 atoms, 16 k-points, 6 steps) to 3.5 min (72 atoms, 21 k-points, 5 steps) on 16 vCPUs (AMD EPYC), summing to 12 min.", "HSE06 single point with band energies (8 atoms, 5×5×5 k-mesh, bands at 1 k-point): 38 s on 16 vCPUs (AMD EPYC).", "r²SCAN single point with band energies, 2 runs (8 atoms, bands at 1 k-point): 13 s (5×5×5 k-mesh) and 14 s (128 k-points) on 4 vCPUs (AMD EPYC).", "HSE06 single point, 2 runs (cell with vacuum): 90 s (24 atoms, 9 k-points) and 14 min (48 atoms, 8 k-points) on 16 vCPUs (AMD EPYC).", "Together these used 24 vCPU-hours.", "These runs were for 7 cuts of its faces together."]}}